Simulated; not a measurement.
{"formula": "Rh2In2Ga", "space_group": "Immm", "property": "orbital make-up of the electronic states", "method": {"name": "r²SCAN, with Löwdin's projections of the states", "program": "our DFT code", "known_error": "In our tests on 61 crystals, our DFT code and VASP agreed within 0.05 eV on a centre and 1 point on a share nine times in ten, but another choice of orbitals often changes a share by 10 to 60% of itself, and typically moves a centre by 0.1 eV, or by 0.3 for an early metal's d and 0.7 for a metal's p."}, "notes": ["Our DFT code projects the states on free atoms' orbitals, made orthogonal by Löwdin's method, and our own script averages over energy, so counts and shares are approximate.", "A shell's centre is the mean energy of the middle 80% of its filled states, over all its element's atoms, and its marks are the means around their 10% and 90% points. Its count includes its share of the bonds, so a formally empty shell has one too.", "Energies are from the Fermi level, and states are counted down to −12 eV, or −17 for In 5s, In 5p, Ga 4s and Ga 4p. A shell may have gaps between its marks, so its centre is a mean and needn't be a level. Weight in a distant band can pull a mark far out, and the centre too.", "Densities of states are of both spins, and are converged to about 5%, except beside narrow peaks and in dips. Those at the Fermi level are averaged over about 0.1 eV, so beside a steep edge they take in its tail.", "The rest of the states lies in shells that aren't named, such as most elements' outer s, or in no orbital, as between the atoms. Most metals' empty p shells aren't projected on, so their neighbours' counts and shares take in part of that weight.", "These states are calculated without spin–orbit coupling, which would split In 5p."], "values": {"filled_shells": {"Rh 4d": {"electrons_per_atom": 8.4, "centre_eV": -2.61, "lower_mark_eV": -4.7, "upper_mark_eV": -1.1}, "In 5s": {"electrons_per_atom": 1.0, "centre_eV": -5.95, "lower_mark_eV": -8.8, "upper_mark_eV": -2.4}, "In 5p": {"electrons_per_atom": 1.9, "centre_eV": -3.61, "lower_mark_eV": -8.0, "upper_mark_eV": -0.8}, "Ga 4s": {"electrons_per_atom": 1.1, "centre_eV": -6.86, "lower_mark_eV": -9.3, "upper_mark_eV": -2.4}, "Ga 4p": {"electrons_per_atom": 1.9, "centre_eV": -4.32, "lower_mark_eV": -7.5, "upper_mark_eV": -1.6}}, "states_at_the_fermi_level_per_eV_per_atom": 0.37, "mean_states_per_eV_per_atom_in_ranges_from_the_fermi_level": {"−1.5 to 0 eV": 0.54, "−0.3 to 0 eV": 0.38, "0 to 0.3 eV": 0.36, "0 to 1.5 eV": 0.35}, "shares_at_the_fermi_level_percent": {"Rh 4d": 46, "In 5p": 29, "Ga 4p": 9, "In 5s": 7, "Ga 4s": 4, "the rest": 5}, "states_at_the_fermi_level_per_eV_per_atom_of_its_element": {"Rh 4d": 0.43, "In 5s": 0.064, "In 5p": 0.26, "Ga 4s": 0.074, "Ga 4p": 0.17}}, "structure": {"cell": {"a": 3.891, "b": 5.693, "c": 7.929}, "sites": [["Rh", "4g", 0, 0.2584, 0], ["In", "4i", 0, 0, 0.3034], ["Ga", "2b", 0, 0.5, 0.5]], "relaxed_in": "r²SCAN", "starting_structure": "a calculated one from the Alexandria database"}, "ground_state": {"method": "r²SCAN", "program": "our DFT code", "energy_above_hull_meV_per_atom": 40, "magnetic_order": "none"}, "notes_on_the_results": {"notes": ["Within 1.5 eV of the Fermi level the density of states, per eV and atom and averaged over about 0.1 eV, is highest (0.85) at −1.35 eV. Within 1.5 eV of the Fermi level it is lowest (0.28) at the upper end of that range."]}, "run_times": {"this_property": ["Our DFT code, r²SCAN single point with density of states (5 atoms, 11×11×11 k-mesh, 20×20×20 k-mesh for the density of states): 25 s on 16 vCPUs (AMD EPYC)."]}}